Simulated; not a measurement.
{"formula": "BaAl2O4", "space_group": "P6_322", "property": "surface energy and band edges", "of": {"face": "(1 0 -1 1)", "terminations": ["half a plane of O, with O at 0.59 Å and Al at 0.89 Å beneath it as cut", "half a plane of O, with O at 0.59 Å and Al at 0.89 Å beneath it as cut"]}, "method": {"name": "r²SCAN on a slab", "program": "dft"}, "notes": ["The cut leaves half of one plane on each side, and a face that ends in a whole plane can have very different values.", "The cut breaks 9.6 Ba–O (2.89 to 3.00 Å) and 5.8 Al–O (1.75 Å) bonds per nm², for the two new faces together.", "The slab's two sides end in the same planes, but their atoms may lie differently, so its energy and stress are their means, and any pair of numbers has one for each.", "The slab is bare and stoichiometric. A learned potential (PET-OMat) chose its cut and starting positions, from which r²SCAN relaxed it, with its middle held.", "The remaining notes are on the crystal's structure and ground state.", "The gap in r²SCAN is typically 20 to 30% too narrow, by our tests."], "caution": "Some of these results are doubtful; see the notes after them.", "values": {"mean_surface_energy_J_per_m2": null, "ionisation_energy_eV": null, "electron_affinity_eV": null}, "structure": {"cell": {"a": 5.203, "c": 8.894}, "sites": [["Ba", "2b", 0, 0, 0.25], ["Al", "4f", "1/3", "2/3", 0.0541], ["O", "2c", "1/3", "2/3", 0.25], ["O", "6g", 0.6463, 0, 0]], "relaxed_in": "r²SCAN", "starting_structure": "a calculated one from the Materials Project", "slab": {"atoms": 140, "thickness_A": 20.1, "surface_cell": {"a": 10.3, "b": 10.41, "gamma": 104.6}}}, "ground_state": {"method": "r²SCAN", "program": "dft", "energy_above_hull_meV_per_atom": 0, "magnetic_order": "none"}, "notes_on_the_results": {"notes": ["More than 3.5 Å below the face, neighbouring atoms move 0.6 Å against each other as the slab relaxes, so it may no longer be a piece of this crystal. So its figures are unreliable, and none is given as a value."], "on_the_method": {"known_error": "None applies, since it gives no value."}}, "run_times": {"this_property": ["The learned potential PET-OMat, screening and relaxations of candidate slabs, 3 runs (at most 128 atoms): from 2.0 min (1 face) to 13 min (14 faces) on 16 vCPUs, summing to 18 min.", "r²SCAN single point, 15 runs: from 9 s (42 atoms, 16 k-points, cell with vacuum) to 9.0 min (140 atoms, 4 k-points, cell with vacuum) on 16 vCPUs, summing to 33 min.", "r²SCAN single point, 8 runs: from 7 s (14 atoms, 48 k-points) to 40 s (42 atoms, 6 k-points, cell with vacuum) on 4 vCPUs, summing to 2.5 min.", "r²SCAN single point (140 atoms, 36 k-points, cell with vacuum): 8.2 min on 32 vCPUs (AMD EPYC).", "r²SCAN relaxation in a fixed cell, 8 runs (cell with vacuum): from 25 s (28 atoms, 16 k-points, 5 steps) to 27 min (140 atoms, 4 k-points, 21 steps) on 16 vCPUs (AMD EPYC), summing to 64 min.", "r²SCAN single point with band energies, 4 runs (cell with vacuum): from 19 s (42 atoms, 16 k-points, bands at 14 k-points) to 19 min (140 atoms, 4 k-points, bands at 14 k-points) on 16 vCPUs, summing to 35 min.", "r²SCAN single point with band energies (14 atoms, 48 k-points, bands at 1 k-point): 7 s on 4 vCPUs (Intel Xeon).", "HSE06 single point with band energies (14 atoms, 48 k-points, bands at 3 k-points): 83 s on 16 vCPUs (Intel Xeon).", "HSE06 single point, 2 runs (cell with vacuum): 3.0 min (28 atoms, 9 k-points) and 9.3 min (42 atoms, 6 k-points) on 16 vCPUs.", "HSE06 single point (84 atoms, 3 k-points, cell with vacuum): 9.0 min on 32 vCPUs (AMD EPYC).", "Together these used 53 vCPU-hours.", "These runs were for 5 cuts of its faces together."]}}